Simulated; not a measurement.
{"formula": "Li2UZrO6", "space_group": "R3", "property": "orbital make-up of the electronic states", "method": {"name": "r²SCAN, with Löwdin's projections of the states", "program": "our DFT code", "known_error": "In our tests on 61 crystals, our DFT code and VASP agreed within 0.05 eV on a centre and 1 point on a share nine times in ten, but another choice of orbitals often changes a share by 10 to 60% of itself, and typically moves a centre by 0.1 eV, or by 0.3 for an early metal's d and 0.7 for a metal's p."}, "notes": ["Our DFT code projects the states on free atoms' orbitals, made orthogonal by Löwdin's method, and our own script averages over energy, so counts and shares are approximate.", "A shell's centre is the mean energy of the middle 80% of its filled states, over all its element's atoms, and its marks are the means around their 10% and 90% points. Its count includes its share of the bonds, so a formally empty shell has one too.", "What a shell has below the lowest energy that is counted, as in the 2s bands of N, O and F, is left out, so its count can be short.", "Energies are from the valence-band top, and states are counted down to −12 eV. A shell may have gaps between its marks, so its centre is a mean and needn't be a level. Weight in a distant band can pull a mark far out, and the centre too.", "In reality the 5f states of U are much changed by spin–orbit coupling and by correlation, which are left out, so their figures are only a rough guide.", "The shares of the highest filled and the lowest empty state are means over any states that are degenerate with them. Those within 0.3 eV can differ, since a flatter band nearby can outweigh that state.", "The rest of the states lies in shells that aren't named, such as most elements' outer s, or in no orbital, as between the atoms. Most metals' empty p shells aren't projected on, so their neighbours' counts and shares take in part of that weight.", "The d shell of U is wide enough to take in part of the neighbours' states, so its weight in the filled states can be too high.", "The remaining notes are on the crystal's structure and ground state.", "Where empty 5f levels set the gap, that in r²SCAN can be far narrower than a hybrid functional's, and we haven't tested it against measurement.", "With spin–orbit coupling a gap in r²SCAN is usually too narrow, so it needn't be nearer the real one than the gap without."], "values": {"filled_shells": {"U 6d": {"electrons_per_atom": 1.7, "centre_eV": -3.2, "lower_mark_eV": -4.0, "upper_mark_eV": -1.7}, "U 5f": {"electrons_per_atom": 2.4, "centre_eV": -1.79, "lower_mark_eV": -3.0, "upper_mark_eV": -0.6}, "Zr 4d": {"electrons_per_atom": 1.7, "centre_eV": -2.91, "lower_mark_eV": -4.0, "upper_mark_eV": -1.1}, "O 2p": {"electrons_per_atom": 4.8, "centre_eV": -1.91, "lower_mark_eV": -3.7, "upper_mark_eV": -0.4}}, "shares_within_0.3_eV_of_the_valence_band_top_percent": {"O 2p": 88, "U 5f": 5, "Zr 4d": 1, "the rest": 6}, "shares_within_0.3_eV_of_the_conduction_band_bottom_percent": {"U 5f": 99}, "shares_of_the_highest_filled_state_percent": {"O 2p": 90, "U 5f": 3, "Zr 4d": 1, "the rest": 6}, "shares_of_the_lowest_empty_state_percent": {"U 5f": 99, "Zr 4d": 1}}, "structure": {"cell": {"a": 5.314, "c": 14.478}, "sites": [["Li", "3a", 0, 0, 0], ["Li", "3a", 0, 0, 0.4938], ["U", "3a", 0, 0, 0.7151], ["Zr", "3a", 0, 0, 0.217], ["O", "9b", 0.0329, 0.3457, 0.7914], ["O", "9b", 0.0325, 0.6852, 0.2929]], "relaxed_in": "r²SCAN", "starting_structure": "a calculated one from the Alexandria database"}, "ground_state": {"method": "r²SCAN", "program": "our DFT code", "energy_above_hull_meV_per_atom": 48, "magnetic_order": "none"}, "run_times": {"this_property": ["Our DFT code, r²SCAN single point with density of states (10 atoms, 6×6×6 k-mesh, 13×13×13 k-mesh for the density of states): 35 s on 16 vCPUs (Intel Xeon)."]}}